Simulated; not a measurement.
{"formula": "WMoSe3S", "space_group": "P-6m2", "property": "Raman spectrum", "method": {"name": "harmonic modes at Γ, from force constants by displacements in r²SCAN+rVV10, and Born charges and Raman tensors by perturbation theory in r²SCAN, with Placzek's formula for a powder's areas at 532 nm and 300 K, off resonance", "program": "The DFT code, with our own scripts for the modes, their symmetries and their areas", "known_error": "In our tests on 40 insulators, half of 110 measured Raman lines were met within 1.4%, and nine in ten within 7%; the line of largest area was the one that is measured strongest in 8 of 10 crystals (whose spectra we took from memory), and no efficiency was set against a measured one."}, "notes": ["Strongest means of largest area. Widths aren't calculated, and a narrow line may stand taller.", "Only a few kinds of bond are examined in naming a mode's motion, so it may also stretch others.", "Polar modes are given at their transverse frequencies, with only the Raman area that is scattered within about 15 cm⁻¹ of those. Their longitudinal and oblique waves scatter at other frequencies, and are left out of the lines, the total and the shares.", "Stability away from Γ wasn't calculated.", "The values leave out spin–orbit coupling."], "caution": "Some of these results are doubtful; see the notes after them.", "values": {"lines_allowed_by_symmetry": 16, "strongest_line_cm-1": 246, "strongest_line_percent_of_area": 29, "strongest_line_efficiency_1e-9_per_cm_per_sr": 1500, "total_efficiency_1e-9_per_cm_per_sr": 5000, "lines": [{"frequency_cm-1": 16, "symmetry": "E′", "area_percent_of_strongest": null, "kinetic_energy_and_motion": "W 63%, Se 25%"}, {"frequency_cm-1": 18, "symmetry": "E″", "area_percent_of_strongest": null, "kinetic_energy_and_motion": "Se 62%, Mo 38%"}, {"frequency_cm-1": 24, "symmetry": "E′", "area_percent_of_strongest": null, "kinetic_energy_and_motion": "Se 40%, W 32%, Mo 20%"}, {"frequency_cm-1": 31, "symmetry": "A1′", "area_percent_of_strongest": null, "kinetic_energy_and_motion": "Se 62%, Mo 38%"}, {"frequency_cm-1": 170, "symmetry": "E″", "area_percent_of_strongest": 1, "kinetic_energy_and_motion": "Se 100%"}, {"frequency_cm-1": 170, "symmetry": "E′", "area_percent_of_strongest": "<1", "kinetic_energy_and_motion": "Se 100%"}, {"frequency_cm-1": 176, "symmetry": "E″", "area_percent_of_strongest": "<1", "kinetic_energy_and_motion": "Se 100%"}, {"frequency_cm-1": 246, "symmetry": "A1′", "area_percent_of_strongest": 100, "kinetic_energy_and_motion": "Se 100%; stretches Mo–Se"}, {"frequency_cm-1": 250, "symmetry": "E′", "area_percent_of_strongest": 15, "kinetic_energy_and_motion": "Se 54%, W 46%"}, {"frequency_cm-1": 254, "symmetry": "A1′", "area_percent_of_strongest": 97, "kinetic_energy_and_motion": "Se 100%"}, {"frequency_cm-1": 286, "symmetry": "E″", "area_percent_of_strongest": "<1", "kinetic_energy_and_motion": "S 100%; stretches W–S"}, {"frequency_cm-1": 290, "symmetry": "E″", "area_percent_of_strongest": "<1", "kinetic_energy_and_motion": "Mo 62%, Se 38%; stretches Mo–Se"}, {"frequency_cm-1": 290, "symmetry": "E′", "area_percent_of_strongest": 27, "kinetic_energy_and_motion": "Mo 62%, Se 38%; stretches Mo–Se"}, {"frequency_cm-1": 340, "symmetry": "E′", "area_percent_of_strongest": 65, "kinetic_energy_and_motion": "S 74%, W 26%; stretches W–S"}, {"frequency_cm-1": 358, "symmetry": "A1′", "area_percent_of_strongest": "<1", "kinetic_energy_and_motion": "Mo 62%, Se 38%; stretches Mo–Se"}, {"frequency_cm-1": 418, "symmetry": "A1′", "area_percent_of_strongest": 34, "kinetic_energy_and_motion": "S 100%; stretches W–S"}], "optical_modes_by_where_symmetry_allows_them": {"Raman": "5A1′ + 5E″", "infrared": "6A2″", "Raman and infrared": "6E′"}, "mean_electronic_permittivity": 12.07}, "structure": {"cell": {"a": 3.267, "c": 25.942}, "sites": [["W", "1a", 0, 0, 0], ["W", "1b", 0, 0, 0.5], ["Mo", "2h", "1/3", "2/3", 0.2458], ["Se", "2g", 0, 0, 0.1814], ["Se", "2g", 0, 0, 0.3102], ["Se", "2h", "1/3", "2/3", 0.4353], ["S", "2h", "1/3", "2/3", 0.059]], "relaxed_in": "r²SCAN+rVV10", "starting_structure": "a calculated one from the Alexandria database"}, "ground_state": {"method": "r²SCAN+rVV10", "program": "dft", "energy_above_hull_meV_per_atom": 11, "magnetic_order": "none"}, "notes_on_the_results": {"notes": ["Its lines under 50 cm⁻¹ aren't counted among the strongest, in the shares or in the efficiencies. They lie close to the laser's own line, and their areas go nearly as the inverse square of an unsure frequency. As calculated, and in percent of the strongest line above 50 cm⁻¹, those areas are under 1 at 16, under 1 at 18, 22 at 24 and 1 at 31 cm⁻¹.", "The line at 254 cm⁻¹ is 97% as strong as the strongest, so a small error could make them change places.", "In the vibration at 246 cm⁻¹, with the largest move of an atom taken as 0.1 Å, the first-order changes of length include +0.07 Å for Mo–Se (2.52 Å long) and −0.02 Å for W–Se (2.52 Å long).", "For the three strongest lines above 50 cm⁻¹, the sites with at least 15% of the kinetic energy are: Se1 (48%) and Se2 (48%) in the A1′ line at 246 cm⁻¹; Se3 (96%) in the A1′ line at 254 cm⁻¹; S (74%) and W1 (26%) in the E′ line at 340 cm⁻¹. An element's sites are numbered in the structure's order.", "With a least direct gap of only 0.84 eV in r²SCAN+rVV10, the Raman strengths are rough, and in our test a gap of 1.2 eV gave ZnO the wrong strongest line. They grow fast as a gap narrows, so any error in the gap shows in them, and a laser of 2.33 eV that is near the real gap, or above it, gives other strengths, by resonance.", "The lowest frequency is too near zero to tell whether the crystal would distort, since for such a vibration a real one under 20 cm⁻¹ can't be told from an imaginary one.", "The remaining notes are on the crystal's structure and ground state.", "The crystal's relaxation began in space group P3m1 with 12 atoms in the primitive cell, and ended within 0.03 Å of the higher symmetry of space group P-6m2.", "At its size, the gap in r²SCAN+rVV10 is typically 20 to 40% too narrow, by our tests, and can be under half the real one."]}, "run_times": {"this_property": ["r²SCAN+rVV10 finite-difference Γ-point phonons with their ground state (12 atoms, 200 k-points): 3.8 min on 16 vCPUs (Intel Xeon).", "r²SCAN DFPT permittivity and Born charges with their ground state (12 atoms, 200 k-points, 392-point k-mesh for the density and further k-points of its own for the field's response): 47 s on 16 vCPUs (AMD EPYC).", "r²SCAN DFPT Raman tensors and χ⁽²⁾ with their ground state (12 atoms, 49 k-points, 512-point k-mesh for the density and further k-points of its own for the field's response): 14 min on 16 vCPUs (Intel Xeon).", "Together these used 5.0 vCPU-hours."]}}